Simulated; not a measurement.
{"formula": "Ag3CrO4F", "space_group": "P-43m", "property": "Pockels effect", "method": {"name": "r²SCAN perturbation theory for χ⁽²⁾, the Raman tensors, the Born charges and the vibrations at Γ, in a clamped cell at 0 K and at low optical frequency", "program": "The DFT code, with our own scripts for combining those by Veithen, Gonze and Ghosez's formula", "known_error": "In our tests on three crystals whose gaps in r²SCAN are under 1.5 eV, CdSe's r was 0.9 times the measured one, GaAs's 1.4 times, and CuCl's had the wrong sign."}, "notes": ["r is in Voigt's notation, with x, y and z along a, b and c. Symmetry gives the entries that aren't listed, and all change sign in the inverted crystal.", "Each largest value is over all polarisations of the light and directions of the field. The field's sense, which isn't given, is the one that makes r positive, and its parts' signs follow that.", "A field E changes the refractive index n by −n³rE/2.", "A direction in square brackets is a lattice vector's.", "The remaining notes are on the crystal's structure and ground state.", "The gap in r²SCAN is typically 20 to 30% too narrow, by our tests."], "values": {"largest_r_pm_per_V": 3.73, "largest_n3r_pm_per_V": 48.2, "largest_n3r_over_the_permittivity_along_the_field_pm_per_V": 4.47, "of_the_largest_r": {"light_polarised": "along [111]", "field": "along [111]", "electrons_part_pm_per_V": 2.0, "ions_part_pm_per_V": 1.74, "clamped_permittivity_along_the_field": 10.8, "vibrations_that_give_most": [{"frequency_cm-1": 128, "part_pm_per_V": 2.43, "kinetic_energy": "32% on Ag, 32% on O and 27% on Cr"}, {"frequency_cm-1": 865, "part_pm_per_V": -0.63, "kinetic_energy": "67% on O and 33% on Cr"}]}, "r_pm_per_V": {"r41": -3.23}, "electrons_parts_pm_per_V": {"r41": -1.73}, "ions_parts_pm_per_V": {"r41": -1.51}, "refractive_index": 2.346}, "structure": {"cell": {"a": 5.033}, "sites": [["Ag", "3c", 0, 0.5, 0.5], ["Cr", "1a", 0, 0, 0], ["O", "4e", 0.1896, 0.1896, 0.1896], ["F", "1b", 0.5, 0.5, 0.5]], "relaxed_in": "r²SCAN", "starting_structure": "a calculated one, made by putting other elements into a structure from the Materials Project or the Crystallography Open Database and relaxing it with the learned potential PET-OMat"}, "ground_state": {"method": "r²SCAN", "program": "dft", "energy_above_hull_meV_per_atom": 12, "magnetic_order": "none"}, "notes_on_the_results": {"notes": ["The electrons' response keeps r²SCAN's own gap, which is about 1.5 eV on its k-mesh, though a mesh can miss the band edges. The cell is clamped, as above its acoustic resonances, so the part that a piezoelectric strain adds is left out.", "The product n³r is largest for about the same light and field as r.", "The ratio of n³r to the clamped permittivity along the field is largest for about the same light and field as r."]}, "run_times": {"this_property": ["r²SCAN DFPT Raman tensors and χ⁽²⁾ with their ground state (9 atoms, 5×5×5 k-mesh, further k-points of its own for the field's response): 33 s on 16 vCPUs (AMD EPYC).", "r²SCAN DFPT Γ-point phonons, permittivity and Born charges with their ground state (9 atoms, 108 k-points, further k-points of its own for the field's response): 50 s on 4 vCPUs (AMD EPYC).", "Together these used 12 vCPU-minutes."]}}